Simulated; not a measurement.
{"formula": "Ba2ScPt4Sn3", "space_group": "P-4m2", "property": "relaxed structure and formation energy", "method": {"name": "r²SCAN", "program": "our DFT code", "known_error": "On alloys and other crystals with few anions or none in our tests, it missed measured formation enthalpies by 0.05 eV per atom and volumes by 1.5% on average. Its competing phases and elements may have used any of our builds. Put on one zero, their energies agreed within 0.13 meV per atom in nine of ten, but about one magnetic run in fifty ended in another state."}, "notes": ["A learned potential took the relaxation's first steps, and DFT finished it. No distortion of lower symmetry was looked for, except any that an order of spins or orbitals brings, so the crystal may be unstable against one.", "The values with spin–orbit coupling rest on a further run, with no atom moved. All the others leave it out. In our tests on six compounds, our DFT code and VASP differed by 0.01 eV per atom on average in the coupling's effect on the formation energy.", "The hull is built from a list of measured and predicted phases of these elements, in the same method. Most of those were relaxed by a learned potential and then loosely by DFT, which in a few left the potential's cell as it was.", "In our tests the cohesive energies of 22 transition metals missed by 0.4 eV per atom on average, and a compound carries its elements' errors in proportion.", "The states at the Fermi level are averaged over about 0.1 eV.", "A label such as Pt1 counts that element's sites, in the structure's order.", "Our list of phases has no other structure of this formula, so none was compared.", "r²SCAN puts grey tin, the reference for Sn, about 0.1 eV per atom too far below white tin, the metal (against the real difference in Mehl et al., arXiv:2010.07168). So a metal's formation energy can be about 0.1 eV too high for each Sn atom, as our fit to measured intermetallics also finds, with a wide scatter. That changes its energy above the hull only where elemental Sn is a competing phase."], "structure": {"cell": {"a": 4.682, "c": 11.022}, "sites": [["Ba", "2g", 0, 0.5, 0.2591], ["Sc", "1a", 0, 0, 0], ["Pt", "1c", 0.5, 0.5, 0.5], ["Pt", "1d", 0, 0, 0.5], ["Pt", "2g", 0, 0.5, 0.8687], ["Sn", "1b", 0.5, 0.5, 0], ["Sn", "2g", 0, 0.5, 0.6214]], "relaxed_in": "r²SCAN", "before_relaxation": {"source": "a calculated one from the Alexandria database", "space_group": "P-4m2", "cell": {"a": 4.715, "c": 11.092}, "sites": [["Ba", "2g", 0, 0.5, 0.2589], ["Sc", "1a", 0, 0, 0], ["Pt", "1c", 0.5, 0.5, 0.5], ["Pt", "1d", 0, 0, 0.5], ["Pt", "2g", 0, 0.5, 0.8693], ["Sn", "1b", 0.5, 0.5, 0], ["Sn", "2g", 0, 0.5, 0.6216]]}}, "values": {"formation_energy_eV_per_atom": -0.92, "energy_above_hull_meV_per_atom": 79, "cohesive_energy_eV_per_atom": 4.98, "band_gap_eV": 0.0, "states_at_fermi_level_per_eV_per_atom": 0.49, "unenhanced_sommerfeld_coefficient_mJ_per_K2_per_mol_of_atoms": 1.15, "density_g_per_cm3": 10.01, "volume_Å3_per_atom": 24.16, "magnetic_order": "none", "formation_energy_with_spin_orbit_eV_per_atom": -0.892, "band_gap_with_spin_orbit_eV": 0.0, "states_at_fermi_level_with_spin_orbit_per_eV_per_atom": 0.49, "dimensions_of_bonding": 3, "is_polar": false, "nearest_neighbours_Å": {"Pt–Sn": 2.7, "Sc–Pt": 2.75, "Ba–Pt": 3.54}, "neighbours": {"Ba": "8 Pt (4 at 3.54 and 4 at 3.60 Å), 6 Sn (4 at 3.56 and 2 at 3.69 Å) and 2 Sc at 3.69 Å [1 more Sn at 3.99 Å]", "Sc": "4 Pt at 2.75 Å, 4 Sn at 3.31 Å and 4 Ba at 3.69 Å [distorted cuboctahedron]", "Pt1 and Pt2": "4 Sn at 2.70 Å, 4 Pt at 3.31 Å and 4 Ba at 3.54 Å", "Pt3": "3 Sn (1 at 2.73 and 2 at 2.75 Å), 2 Sc at 2.75 Å and 4 Ba at 3.60 Å", "Sn1": "4 Pt at 2.75 Å, 4 Sc at 3.31 Å and 4 Ba at 3.69 Å [distorted cuboctahedron]", "Sn2": "5 Pt (4 at 2.70 and 1 at 2.73 Å) and 4 Ba at 3.56 Å [1 more Ba at 3.99 Å]"}, "lowest_mixture_of_other_formulas": [{"formula": "BaPtSn", "space_group": "P2_13", "share_of_atoms": 0.45, "formation_energy_eV_per_atom": -0.963, "structure_is_by_analogy": true}, {"formula": "BaPt2Sn2", "space_group": "P2_1/m", "share_of_atoms": 0.25, "formation_energy_eV_per_atom": -0.869, "structure_is_from": "OQMD"}, {"formula": "ScPt2", "space_group": "I4_1/amd", "share_of_atoms": 0.15, "formation_energy_eV_per_atom": -1.218, "structure_is_from": "Alexandria"}, {"formula": "ScPtSn", "space_group": "F-43m", "share_of_atoms": 0.15, "formation_energy_eV_per_atom": -1.107, "structure_is_from": "OQMD"}], "energy_above_that_mixture_meV_per_atom": 79}, "notes_on_the_results": {"notes": ["The formation energy is relative to bcc Ba, hcp Sc (ferromagnetic in r²SCAN, unlike the real metal; the moments lower that metal by about 40 meV per Sc atom), fcc Pt and grey Sn.", "The ScPtSn in the mixture lies 28 meV per atom below a measured form, which is in space group P-62c (COD 7222598).", "No lower state came from starting with parallel spins."]}, "run_times": {"relaxation_and_ground_state": ["The learned potential PET-MAD, first guess at the structure, which DFT may not use (10 atoms): 11 s on 4 vCPUs (AMD EPYC).", "Our DFT code, r²SCAN single point, 5 runs (10 atoms): from 28 s (128 k-points, light settings) to 57 s (384 k-points) on 4 vCPUs (Intel Xeon), summing to 3.5 min.", "Our DFT code, r²SCAN relaxation (10 atoms, 192 k-points, 4 steps): 7 s on 16 vCPUs (AMD EPYC).", "Our DFT code, r²SCAN single point with band energies (10 atoms, 196 k-points, bands at 93 k-points): 12 s on 16 vCPUs (AMD EPYC).", "Our DFT code, r²SCAN single point with density of states (10 atoms, 72 k-points, 576-point k-mesh for the density of states): 20 s on 4 vCPUs (AMD EPYC).", "Our DFT code, r²SCAN+SOC single point with density of states (10 atoms, 72 k-points, 576-point k-mesh for the density of states): 24 s on 16 vCPUs (AMD EPYC).", "Together these used 27 vCPU-minutes."]}}